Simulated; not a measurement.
{"formula": "LiTlPuCl6", "space_group": "P-31c", "property": "band gap", "method": {"name": "HSE06, without phonons or spin–orbit coupling", "program": "dft", "known_error": "We have no test on such magnets, and in our tests on four magnetic dioxides of actinides HSE06 missed the measured gap by 0.3 eV on average."}, "notes": ["The least direct gap is taken within one spin.", "HSE06's band edges were sought on its k-mesh, at points where the ground state's bands lie at or near their edges, and where its own levels pointed to a narrower gap. So a place that symmetry doesn't fix is usually taken from those bands, and is only rough.", "Spin–orbit coupling, which is left out, splits a partly filled f shell, and may change this gap markedly.", "Coordinates of k are in the reciprocal axes of the conventional cell.", "The remaining notes are on the crystal's structure and ground state.", "A partly filled 5f shell has several states in r²SCAN, and a calculation can end in one that is up to 0.1 eV per atom above the lowest, with another gap and another ranking of the magnetic orders.", "r²SCAN puts the filled 5f levels of plutonium too high and the empty ones too low, so the real gap may be much wider than r²SCAN's, as it was by 1.5 to 2 eV in our tests of three dioxides.", "r²SCAN+rVV10 can choose the wrong magnetic order, or give one to a crystal that really has none."], "caution": "The crystal's structure or ground state is in some doubt; see the notes after the results.", "values": {"band_gap_eV": 1.83, "gap_type": "between opposite spins", "valence_top_at": "Γ", "conduction_bottom_at": "near k = (0.49, −0.24, 0.06)", "least_direct_gap_eV": 2.0, "least_direct_gap_at": "Γ", "band_gap_with_spin_orbit_eV": null}, "structure": {"cell": {"a": 6.716, "c": 13.455}, "sites": [["Li", "2c", "1/3", "2/3", 0.25], ["Tl", "2b", 0, 0, 0], ["Pu", "2d", "2/3", "1/3", 0.25], ["Cl", "12i", -0.0048, 0.3679, 0.6409]], "relaxed_in": "r²SCAN+rVV10", "starting_structure": "a calculated one from the Alexandria database"}, "ground_state": {"method": "r²SCAN+rVV10", "program": "dft", "energy_above_hull_meV_per_atom": 24, "band_gap_eV": 1.0, "band_gap_with_spin_orbit_eV": 0.98, "magnetic_order": "ferromagnetic", "kind_of_order_is_decided_in_this_method": false}, "notes_on_the_results": {"notes": ["The valence top is in the minority spin, and the conduction bottom in the other.", "HSE06 with spin–orbit coupling isn't set up here for magnets. The change that the coupling makes in r²SCAN+rVV10 would leave a gap of 1.81 eV, but what it does to this partly filled shell there needn't hold in HSE06.", "The remaining notes are on the crystal's structure and ground state.", "The ground state's moments on plutonium are the spins alone, without the orbital moments that spin–orbit coupling brings. The real moments on plutonium, and their order, may be quite different, or they may vanish.", "The magnetic order is undecided, since the lowest states are too close to rank with confidence.", "A distortion to a lower symmetry strains the crystal by up to 1.3% and shifts atoms by up to 0.05 Å, which is averaged out in the structure that is given."]}, "run_times": {"this_property": ["HSE06 single point with band energies (18 atoms, 18 k-points, bands at 9 k-points, spin-polarised): 8.0 min on 16 vCPUs (AMD EPYC).", "HSE06 single point with band energies (18 atoms, 18 k-points, bands at 9 k-points, spin-polarised): 9.0 min on 32 vCPUs (Intel Xeon).", "PBEsol+U single point, 2 runs (18 atoms, 9 k-points, spin-polarised): 32 to 38 s each on 4 vCPUs (Intel Xeon).", "PBEsol+U search for the lowest filling of the orbitals (18 atoms, 9 k-points, spin-polarised, light settings): 2.2 min on 4 vCPUs (Intel Xeon).", "Together these used 7.2 vCPU-hours."]}}